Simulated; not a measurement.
{"formula": "La5Ga2", "space_group": "Ibam", "property": "Bader charges", "method": {"name": "r²SCAN, with Bader's analysis of the density", "program": "our DFT code", "known_error": "In our tests on over 100 crystals, our DFT code's and VASP's mean charges of an element differed by 0.01 e in the median, and by about 0.3 e at most, in perchlorates, where our DFT code's match a calculation with all the electrons."}, "notes": ["Sites are numbered by element in the order of the structure's list, and are given only where an element's atoms differ by 0.05 e or more.", "A Bader charge is not an oxidation state: in a salt it's usually smaller, and in an alloy it also counts how the atoms share the space.", "Our own script averages the atoms' charges, and gives any maximum of the density on a bond between two like atoms of a non-metal or metalloid to those atoms.", "Electrons between the atoms, as in an electride, count as an atom's unless the density has a maximum there."], "values": {"mean_charges_e": {"La": 0.69, "Ga": -1.72}, "charges_of_unlike_sites_e": {"La1": 0.56, "La2": 0.78, "La3": 0.67}, "mean_basin_volumes_Å3": {"La": 29.3, "Ga": 33.2}}, "structure": {"cell": {"a": 8.146, "b": 15.286, "c": 6.831}, "sites": [["La", "4a", 0, 0, 0.25], ["La", "8g", 0, 0.2426, 0.25], ["La", "8j", 0.1573, 0.4235, 0], ["Ga", "8j", 0.2349, 0.6248, 0]], "relaxed_in": "r²SCAN", "starting_structure": "a calculated one from the Alexandria database"}, "ground_state": {"method": "r²SCAN", "program": "our DFT code", "energy_above_hull_meV_per_atom": 40, "magnetic_order": "none"}, "run_times": {"this_property": ["Our DFT code, r²SCAN single point with Bader charges (14 atoms, 240 k-points): 19 s on 16 vCPUs (AMD EPYC)."]}}